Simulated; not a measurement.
{"formula": "Ba5Si8O21", "space_group": "C2/c", "property": "lattice thermal conductivity", "of": {"temperature_K": 300}, "method": {"name": "harmonic phonons by finite displacements in r²SCAN", "program": "Our DFT code for the forces and phonopy 4.13 for the interpolation, with our own scripts for the force constants and sums", "known_error": "In our tests of r²SCAN, 11 of 136 crystals with a measured structure had an imaginary mode, and in 7 crystals whose lowest mode was at 20i to 73i cm⁻¹, VASP's lay within 9 cm⁻¹ of it."}, "notes": ["The remaining notes are on the crystal's structure and ground state.", "The gap in r²SCAN is typically 20 to 30% too narrow, by our tests."], "caution": "Some of these results are doubtful; see the notes after them.", "values": {"conductivity_W_per_m_K": null}, "structure": {"cell": {"a": 32.902, "b": 4.706, "c": 13.919, "beta": 98.02}, "sites": [["Ba", "4a", 0, 0, 0], ["Ba", "8f", 0.1119, 0.4835, 0.4445], ["Ba", "8f", 0.2181, 0.02, 0.8836], ["Si", "8f", 0.0494, 0.0774, 0.777], ["Si", "8f", 0.0714, 0.4271, 0.1608], ["Si", "8f", 0.1651, 0.4393, 0.209], ["Si", "8f", 0.193, 0.0592, 0.6012], ["O", "4e", 0, 0.9452, 0.25], ["O", "8f", 0.0435, 0.5032, 0.0624], ["O", "8f", 0.0627, 0.4083, 0.7598], ["O", "8f", 0.0649, 0.0086, 0.3859], ["O", "8f", 0.0676, 0.0921, 0.1896], ["O", "8f", 0.1194, 0.4802, 0.1466], ["O", "8f", 0.1599, -0.0234, 0.0062], ["O", "8f", 0.1677, 0.5139, 0.3204], ["O", "8f", 0.18, 0.1109, 0.1971], ["O", "8f", 0.1957, 0.3882, 0.6458], ["O", "8f", 0.2388, -0.0089, 0.581]], "relaxed_in": "r²SCAN", "starting_structure": "a measured one from the Crystallography Open Database"}, "ground_state": {"method": "r²SCAN", "program": "our DFT code", "energy_above_hull_meV_per_atom": 4, "magnetic_order": "none"}, "notes_on_the_results": {"notes": ["No conductivity was calculated, since the Boltzmann equation needs every phonon to be real.", "There are imaginary modes at 6 of the 6 wavevectors that were calculated. The lowest calculated mode is 58i cm⁻¹ at Γ. It has 75% of its kinetic energy on O and 19% on Ba. O moves furthest. So the crystal would distort at 0 K, unless zero-point motion prevents it. Heat can make such a structure stable, which harmonic phonons can't show."]}, "run_times": {"this_property": ["Our DFT code, r²SCAN single point, 470 runs: from 30 s (68 atoms, 24 k-points) to 2.6 min (136 atoms, 12 k-points) on 16 vCPUs, summing to 10 h.", "Our DFT code, r²SCAN DFPT permittivity and Born charges with their ground state (68 atoms, 10 k-points, further k-points of its own for the field's response): 94 s on 16 vCPUs (AMD EPYC).", "phonopy, phonon spectrum and thermal properties from given force constants (68 atoms): 99 s on 4 vCPUs (Intel Xeon).", "phonopy, phonon density of states from given force constants (68 atoms): 10 s on 4 vCPUs (Intel Xeon).", "Together these used 163 vCPU-hours."]}}